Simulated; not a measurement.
{"formula": "SrAu3Ge", "space_group": "P4/nmm", "property": "surface energy and work function", "of": {"face": "(1 0 0)", "termination": "half a plane of Au, with SrAuGe at 1.58 Å beneath it as cut"}, "method": {"name": "r²SCAN on a slab", "program": "dft", "known_error": "In our r²SCAN tests, work functions were 0.2 eV too low on average and up to 0.7 (37 faces of 16 crystals), and five elements' mean surface energies within 21% of measurement; compounds' are untested."}, "notes": ["The surface stress is rough: in our test on one face of a metal, it went from 0.8 to 1.9 N/m with the mesh and the thickness.", "The cut leaves half of one plane on each side, and a face that ends in a whole plane can have very different values.", "The cut breaks 17.1 Sr–Au (3.30 to 3.57 Å), 11.4 Au–Au (2.87 to 3.15 Å), 5.7 Au–Ge (2.57 Å) and 5.7 Sr–Ge (3.49 Å) bonds per nm², for the two new faces together.", "The slab is bare and stoichiometric. A learned potential (PET-OMat) chose its cut and starting positions, from which r²SCAN relaxed it. A reconstruction may have been missed, and no other thickness was tried.", "The values leave out spin–orbit coupling."], "values": {"surface_energy_J_per_m2": 0.67, "work_function_eV": 4.09, "tensile_surface_stress_averaged_over_directions_N_per_m": 0.7, "outer_atoms_move_out_from_slab_middle_A": {"Au": -0.37}}, "structure": {"origin_choice": 2, "cell": {"a": 6.306, "c": 5.568}, "sites": [["Sr", "2a", 0.75, 0.25, 0], ["Au", "2c", 0.25, 0.25, 0.1756], ["Au", "4e", 0, 0, 0.5], ["Ge", "2c", 0.25, 0.25, 0.7309]], "relaxed_in": "r²SCAN", "starting_structure": "a measured one from the Crystallography Open Database", "slab": {"atoms": 40, "thickness_A": 12.6, "surface_cell": {"a": 6.31, "b": 11.14, "gamma": 90.0}}}, "ground_state": {"method": "r²SCAN", "program": "dft", "energy_above_hull_meV_per_atom": 0, "magnetic_order": "none"}, "notes_on_the_results": {"notes": ["Another cut of this face gives 0.72 J/m², as the mean of its two sides.", "Another cut of this face gives 0.71 J/m²."]}, "run_times": {"this_property": ["The learned potential PET-OMat, first guess at the structure, which DFT may not use (10 atoms): 9 s on 4 vCPUs (AMD EPYC).", "The learned potential PET-OMat, screening and relaxations of candidate slabs, 3 runs (at most 112 atoms): from 56 s (1 face) to 6.6 min (12 faces) on 16 vCPUs (AMD EPYC), summing to 8.8 min.", "r²SCAN relaxation in a fixed cell, 5 runs (cell with vacuum): from 35 s (20 atoms, 42 k-points, 5 steps) to 2.0 min (60 atoms, 25 k-points, 5 steps) on 16 vCPUs (AMD EPYC), summing to 6.8 min.", "r²SCAN single point, 9 runs: from 15 s (10 atoms, 990 k-points) to 1.8 min (60 atoms, 49 k-points, cell with vacuum) on 16 vCPUs (AMD EPYC), summing to 7.0 min.", "Together these used 6.0 vCPU-hours.", "These runs were for 5 cuts of its faces together."]}}